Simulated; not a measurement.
{"formula": "Cu3MnSe4", "space_group": "I-42m", "property": "relaxed structure and formation energy", "method": {"name": "r²SCAN", "program": "dft", "known_error": "On magnetic metals in our tests, it missed measured formation enthalpies by 0.08 eV per atom and volumes by 2% on average. Its competing phases and elements may have used any of our builds. Put on one zero, their energies agreed within 0.13 meV per atom in nine of ten, but about one magnetic run in fifty ended in another state."}, "notes": ["A learned potential took the relaxation's first steps, and DFT finished it. No distortion of lower symmetry was looked for, except any that an order of spins or orbitals brings, so the crystal may be unstable against one.", "The hull is built from a list of measured and predicted phases of these elements, in the same method. Most of those were relaxed by a learned potential and then loosely by DFT, which in a few left the potential's cell as it was.", "In our tests the cohesive energies of 22 transition metals missed by 0.4 eV per atom on average, and a compound carries its elements' errors in proportion.", "The states at the Fermi level are averaged over about 0.1 eV.", "A label such as Cu1 counts that element's sites, in the structure's order.", "The formation energy is relative to fcc Cu, antiferromagnetic δ-Mn (lower in r²SCAN than its usual form) and trigonal Se.", "Without a U, r²SCAN can turn an insulating sulfide or selenide with moments into a metal, as r²SCAN did GaV₄S₈ in our tests, though most such metals had no gap in HSE06 either.", "r²SCAN can give a metal moments that are too large, or that the real one lacks, and can choose the wrong order."], "structure": {"cell": {"a": 5.515, "c": 11.069}, "sites": [["Cu", "2a", 0, 0, 0], ["Cu", "4d", 0, 0.5, 0.25], ["Mn", "2b", 0, 0, 0.5], ["Se", "8i", 0.2533, 0.2533, 0.3732]], "relaxed_in": "r²SCAN", "before_relaxation": {"source": "a calculated one from the Open Quantum Materials Database", "space_group": "I-42m", "cell": {"a": 5.542, "c": 10.977}, "sites": [["Cu", "2a", 0, 0, 0], ["Cu", "4d", 0, 0.5, 0.25], ["Mn", "2b", 0, 0, 0.5], ["Se", "8i", 0.2465, 0.2465, 0.3761]]}}, "values": {"formation_energy_eV_per_atom": -0.353, "energy_above_hull_meV_per_atom": 42, "cohesive_energy_eV_per_atom": 3.48, "band_gap_eV": 0.0, "states_at_fermi_level_per_eV_per_atom": 0.68, "unenhanced_sommerfeld_coefficient_mJ_per_K2_per_mol_of_atoms": 1.6, "density_g_per_cm3": 5.54, "volume_Å3_per_atom": 21.04, "magnetic_order": "ferrimagnetic", "kind_of_order_is_decided_in_this_method": true, "net_moment_μB_per_formula_unit": 2.14, "dimensions_of_bonding": 3, "is_polar": false, "nearest_neighbours_Å": {"Cu–Se": 2.38, "Mn–Se": 2.42}, "neighbours": {"Cu1": "4 Se at 2.38 Å [CuSe₄ tetrahedron]", "Cu2": "4 Se at 2.38 Å [CuSe₄ tetrahedron]", "Mn": "4 Se at 2.42 Å [MnSe₄ tetrahedron]", "Se": "3 Cu at 2.38 Å and 1 Mn at 2.42 Å"}, "shortest_distances_of_other_pairs_Å": {"Cu–Cu": 3.9, "Cu–Mn": 3.9}, "lowest_mixture_of_other_formulas": [{"formula": "CuMn2Se4", "space_group": "Fd-3m", "share_of_atoms": 0.438, "formation_energy_eV_per_atom": -0.651, "structure_is_by_analogy": true}, {"formula": "Cu3Se2", "space_group": "P-42_1m", "share_of_atoms": 0.312, "formation_energy_eV_per_atom": -0.191, "structure_is_from": "the Materials Project"}, {"formula": "CuSe", "space_group": "P-3m1", "share_of_atoms": 0.25, "formation_energy_eV_per_atom": -0.203, "structure_is_from": "our own calculations"}], "energy_above_that_mixture_meV_per_atom": 42}, "notes_on_the_results": {"notes": ["Through its 4 Se, each Cu shares corners with 8 Cu (Cu–Se–Cu 110°) and 4 Mn. Through its 4 Se, Mn shares corners with 12 Cu.", "Another structure of this formula, one built by analogy with a form of Cu₃VSe₄, in space group P-43m, lies 10 meV per atom below the crystal. That structure has a formation energy of −0.363 eV per atom and 21.9 Å³ per atom, and is listed with 8 atoms in its primitive cell. On its own mesh of k-points, that structure's gap is zero in r²SCAN (a full calculation may find another magnetic order, and a gap that differs by about 1 eV)."]}, "run_times": {"relaxation_and_ground_state": ["The learned potential PET-OMat, first guess at the structure, which DFT may not use (8 atoms): 10 s on 4 vCPUs (AMD EPYC).", "r²SCAN single point, 8 runs (spin-polarised): from 12 s (8 atoms, 75 k-points) to 50 s (16 atoms, 128 k-points, light settings) on 4 vCPUs (AMD EPYC), summing to 3.2 min.", "r²SCAN single point, 4 runs (spin-polarised): from 16 s (16 atoms, 128 k-points, light settings) to 65 s (32 atoms, 64 k-points, light settings) on 16 vCPUs (AMD EPYC), summing to 2.4 min.", "r²SCAN relaxation, 2 runs (spin-polarised): 11 s (8 atoms, 245 k-points, 6 steps) and 41 s (16 atoms, 128 k-points, 4 steps) on 16 vCPUs (AMD EPYC).", "r²SCAN single point with band energies, 3 runs (8 atoms, 600 k-points, spin-polarised): from 17 s (bands at 10 k-points) to 27 s (bands at 114 k-points) on 16 vCPUs (AMD EPYC), summing to 62 s.", "Together these used 82 vCPU-minutes."]}}